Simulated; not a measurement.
{"material": "amorphous Be₀.₅Si₀.₅O₁.₀₉N₀.₂₇ on monolayer MoS₂", "family": "amorphous insulators on monolayer channels", "design": {"channel": "MoS2", "host": "Be", "guest": "Si", "share": 0.5, "nitrogen": 0.2}, "what": "one periodic stack of amorphous Be₀.₅Si₀.₅O₁.₀₉N₀.₂₇ and monolayer MoS₂, with two interfaces", "formula": "Be31Mo12H8N18O70S24Si31", "method": "A stack is periodic, with one perfect trigonal prismatic sheet of 12 formula units between the two faces of a film of the insulator. The film was melted and quenched alone by the learned potential PET-MAD, with every mass set to 25 u, and four hydrogens on each face, which extra anions balance (two H₂O in an oxide). Restraints kept it within 21 Å, the anions apart, and each hydrogen on an anion near its face. That potential, with D3's dispersion, laid the sheet on the film and set the stack's height. Then r²SCAN+rVV10 relaxed its atoms for up to about eight steps at Γ, and r²SCAN at one other k-point lined up the sheet and the film's middle by the potentials at their atoms. The insulator's edges are medians over 6 cells of the glass alone, which PET-MAD quenched and r²SCAN relaxed. They are from PBE0 with 1/ε∞ of exact exchange, in one snapshot of PET-MAD's zero-point and 300 K vibrations. The sheet is cut from the 2H crystal, as r²SCAN+rVV10 relaxes that. Its edges are the free sheet's in HSE06, each moved as spin–orbit coupling moves r²SCAN's. The code is our DFT code, but for the crystal, the spin–orbit shifts and the glass's ε∞, which are VASP's.", "check_against_measurements": {"summary": "This method failed its check, against 20 barriers for holes by photoemission on MoS₂ and WS₂ of one or more layers. A change of insulator was 1.31 eV off (root mean square), where 0.5 was allowed and predicting no change gives 1.28. The values were 1.0 eV off, and the worst, one each of TiO₂ and ZnO, 2.5 eV. Three changes of channel on silica were 0.95 eV off, against 0.57. Six conduction edges by internal photoemission were from 0.4 eV too low to 1.4 eV too high. These figures are from before hydrogen was tethered to the anions in the melt. The channel's gap, which the barrier for electrons subtracts, is unchecked, as are the density, the permittivity and the bonds.", "properties": {}}, "caveats": ["The barriers rest on the dipoles of the film's faces, which the potential and the assumed amount of hydrogen set, and the standard errors leave that out. The potential feels no long-range field, and nothing keeps a film unpolarised. So a stack's barriers are for the film's middle, between faces whose own can differ by 2 eV. An insulator that is grown on a sheet may meet it quite differently, and its screening of the sheet's gap isn't included.", "A stack has a gap if r²SCAN gives it over 0.3 eV at its one k-point. The others are averaged in, and the mean is unsound if they are the majority.", "By our own rule, a cell is partly crystallised if its cations' strongest Bragg peak is over half a perfect crystal's. Glassy ones have 0.15 to 0.4 of it, and some lie between.", "The hybrid's gaps of these glasses can miss those of real films by about 2 eV either way. Silica's is 9.9 eV against a measured 8.9 (Afanas'ev and Stesmans, 2000).", "The quick quench leaves defects in some films, such as molecules of water, or silicon with under four anions."], "against_photoemission": "This very pair wasn't compared. In the check's SiO₂ on monolayer MoS₂, the insulator's conduction edge over the channel's valence edge is 1.41 eV above one group's measured value. In the check's SiO₂ on multilayer MoS₂, the insulator's conduction edge over the channel's valence edge is 0.97 eV above one group's measured value. Nitrogen moves the valence edge, and this design may miss by another amount.", "this_stack": {"electron_barrier_ev": 3.137, "hole_barrier_ev": 2.18, "r2scan_gap_at_one_k_point_ev": 1.985}, "mean_of_all_stacks": {"electron_barrier_ev": 2.766, "hole_barrier_ev": 2.542, "percent_with_a_gap": 87.5}, "partly_crystallised": false, "strongest_bragg_peak_of_the_cations": 0.244, "closest_pair_across_without_hydrogen": {"atoms": "S–O", "angstrom": 2.88}, "hydrogens_on_no_anion": 0, "oxygens_with_two_or_more_hydrogens": 0, "silicons_with_under_four_anions": 2, "quench_ps": 14.1, "structure_from_learned_potential": {"lattice_angstrom": [[11.0, 0.0, 0.0], [-5.5, 9.526, 0.0], [0.0, 0.0, 26.203]], "sites_fractional": [["Mo", 0.1765, 0.6649, 0.0536], ["S", 0.8455, 0.3279, 0.998], ["S", 0.8432, 0.3322, 0.1149], ["Mo", 0.3425, 0.9978, 0.0539], ["S", 0.0086, 0.6632, 0.9938], ["S", 0.0098, 0.6684, 0.1108], ["Mo", 0.1763, 0.1643, 0.0543], ["S", 0.841, 0.8317, 0.9942], ["S", 0.8435, 0.8312, 0.1131], ["Mo", 0.3426, 0.4978, 0.0544], ["S", 0.0095, 0.165, 0.9957], ["S", 0.0101, 0.1627, 0.1146], ["Mo", 0.5087, 0.8308, 0.0544], ["S", 0.1751, 0.4959, 0.9954], ["S", 0.178, 0.5006, 0.1141], ["Mo", 0.5089, 0.3313, 0.0544], ["S", 0.1774, 0.9996, 0.994], ["S", 0.1753, 0.9967, 0.1129], ["Mo", 0.6756, 0.665, 0.0541], ["S", 0.3428, 0.3315, 0.995], ["S", 0.3424, 0.3313, 0.1137], ["Mo", 0.8429, 0.9976, 0.0546], ["S", 0.5087, 0.6646, 0.995], ["S", 0.5092, 0.6648, 0.1137], ["Mo", 0.6758, 0.1634, 0.0557], ["S", 0.3434, 0.8318, 0.9946], ["S", 0.3418, 0.8316, 0.1133], ["Mo", 0.8426, 0.4974, 0.0541], ["S", 0.5113, 0.1656, 0.9953], ["S", 0.5075, 0.1643, 0.114], ["Mo", 0.0093, 0.8326, 0.0525], ["S", 0.6755, 0.4978, 0.9951], ["S", 0.6759, 0.4987, 0.1135], ["Mo", 0.0115, 0.3306, 0.0562], ["S", 0.6761, 0.9983, 0.9955], ["S", 0.6757, 0.9962, 0.1143], ["N", 0.0158, 0.4082, 0.6236], ["O", 0.1962, 0.5123, 0.4652], ["Si", 0.9604, 0.2339, 0.6202], ["Be", 0.3579, 0.7377, 0.3051], ["Si", 0.1962, 0.76, 0.7462], ["N", 0.5146, 0.4473, 0.4055], ["Be", 0.6766, 0.3192, 0.386], ["Be", 0.6817, 0.8622, 0.7937], ["Be", 0.0898, 0.3283, 0.8187], ["Be", 0.7931, 0.2683, 0.5505], ["Si", 0.0244, 0.7646, 0.5568], ["O", 0.6645, 0.1812, 0.7571], ["N", 0.9843, 0.2262, 0.3528], ["Be", 0.5843, 0.2648, 0.4886], ["N", 0.6839, 0.8833, 0.2897], ["O", 0.7884, 0.8528, 0.6607], ["O", 0.5354, 0.4183, 0.8145], ["N", 0.0315, 0.5989, 0.2167], ["N", 0.8897, 0.1363, 0.6774], ["Si", 0.0258, 0.1987, 0.7212], ["O", 0.5668, 0.8839, 0.8298], ["Be", 0.621, 0.4997, 0.352], ["O", 0.2942, 0.6988, 0.8594], ["Si", 0.0382, 0.5714, 0.2797], ["O", 0.5785, 0.282, 0.6583], ["O", 0.4464, 0.8969, 0.3083], ["O", 0.5883, 0.2363, 0.4299], ["Si", 0.8544, 0.9636, 0.2777], ["Si", 0.4211, 0.8191, 0.4653], ["Be", 0.2576, 0.0254, 0.353], ["O", 0.6917, 0.6816, 0.4713], ["O", 0.1268, 0.3714, 0.705], ["Si", 0.2666, 0.7178, 0.5638], ["O", 0.3615, 0.7854, 0.6164], ["O", 0.7335, 0.8313, 0.5615], ["N", 0.6159, 0.6842, 0.7708], ["O", 0.6934, 0.9722, 0.5091], ["Si", 0.284, 0.4846, 0.5092], ["O", 0.326, 0.8199, 0.5134], ["O", 0.2946, 0.185, 0.5697], ["O", 0.1079, 0.1096, 0.7277], ["O", 0.8223, 0.6619, 0.8081], ["Be", 0.5857, 0.387, 0.6963], ["O", 0.7013, 0.1069, 0.3393], ["O", 0.9059, 0.7277, 0.4089], ["O", 0.829, 0.9437, 0.8164], ["O", 0.6476, 0.9652, 0.6217], ["Be", 0.8458, 0.7113, 0.4608], ["N", 0.0973, 0.6681, 0.5745], ["O", 0.3509, 0.8147, 0.7695], ["Si", 0.6712, 0.0784, 0.4733], ["Si", 0.1657, 0.5799, 0.8291], ["O", 0.5142, 0.9843, 0.4474], ["Si", 0.3577, 0.3031, 0.3897], ["Be", 0.0824, 0.9283, 0.304], ["N", 0.4274, 0.0479, 0.5914], ["O", 0.1807, 0.3299, 0.5318], ["Si", 0.8588, 0.3494, 0.8566], ["O", 0.2982, 0.5911, 0.5544], ["Be", 0.3386, 0.5025, 0.3306], ["O", 0.3341, 0.7469, 0.4133], ["O", 0.6701, 0.3957, 0.3386], ["O", 0.6778, 0.6353, 0.3194], ["O", 0.6466, 0.4356, 0.4969], ["Si", 0.762, 0.7565, 0.6096], ["Si", 0.5487, 0.7346, 0.7255], ["O", 0.8454, 0.1689, 0.574], ["O", 0.9017, 0.4182, 0.7155], ["O", 0.8536, 0.4276, 0.551], ["O", 0.8394, 0.4265, 0.8071], ["Be", 0.4032, 0.8071, 0.8229], ["O", 0.3433, 0.4184, 0.6134], ["O", 0.1981, 0.6526, 0.2974], ["Si", 0.1986, 0.5916, 0.4131], ["O", 0.4358, 0.647, 0.3115], ["Be", 0.4842, 0.9484, 0.622], ["Be", 0.7699, 0.3558, 0.7492], ["Be", 0.8972, 0.1096, 0.8246], ["O", 0.2224, 0.0689, 0.3014], ["O", 0.0845, 0.6546, 0.7952], ["Si", 0.6591, 0.5539, 0.782], ["Be", 0.6517, 0.798, 0.5039], ["Be", 0.836, 0.7017, 0.3038], ["O", 0.3018, 0.105, 0.6725], ["O", 0.3079, 0.2145, 0.8609], ["O", 0.4037, 0.1289, 0.4941], ["O", 0.9063, 0.7524, 0.5997], ["O", 0.6981, 0.4666, 0.7389], ["Si", 0.5665, 0.5142, 0.4657], ["Si", 0.4381, 0.2448, 0.8214], ["N", 0.1772, 0.631, 0.7014], ["N", 0.6369, 0.9144, 0.7262], ["N", 0.0416, 0.4318, 0.8627], ["Be", 0.991, 0.5024, 0.5823], ["Si", 0.7435, 0.972, 0.6717], ["O", 0.8323, 0.3504, 0.3813], ["O", 0.1511, 0.9237, 0.5424], ["Be", 0.9539, 0.2557, 0.2919], ["Si", 0.8323, 0.2023, 0.3772], ["N", 0.4125, 0.6254, 0.6878], ["Be", 0.9129, 0.5904, 0.8025], ["Si", 0.6091, 0.9882, 0.2947], ["O", 0.428, 0.4821, 0.4981], ["O", 0.4869, 0.0164, 0.6803], ["Si", 0.0144, 0.7095, 0.3736], ["Be", 0.9106, 0.8601, 0.8248], ["Be", 0.6468, 0.1511, 0.815], ["Si", 0.2291, 0.2804, 0.5823], ["O", 0.0706, 0.6197, 0.4059], ["Be", 0.8307, 0.4363, 0.3298], ["N", 0.5336, 0.175, 0.8452], ["O", 0.1353, 0.8686, 0.3533], ["Be", 0.4357, 0.1207, 0.4363], ["O", 0.6255, 0.0768, 0.2422], ["O", 0.5025, 0.7417, 0.4818], ["Si", 0.45, 0.1273, 0.649], ["Si", 0.3186, 0.0597, 0.5484], ["O", 0.7944, 0.3922, 0.904], ["O", 0.9096, 0.6756, 0.5091], ["O", 0.4751, 0.4296, 0.6989], ["Be", 0.8017, 0.5105, 0.5199], ["O", 0.6738, 0.1967, 0.5117], ["Si", 0.1415, 0.102, 0.8554], ["O", 0.9221, 0.1244, 0.2594], ["Be", 0.5991, 0.7182, 0.3074], ["O", 0.2101, 0.488, 0.3704], ["O", 0.0633, 0.1953, 0.8557], ["Be", 0.2473, 0.5184, 0.7302], ["O", 0.2129, 0.2738, 0.4224], ["O", 0.9412, 0.3966, 0.2877], ["N", 0.0658, 0.9378, 0.8446], ["O", 0.0848, 0.1951, 0.6142], ["O", 0.9777, 0.2199, 0.7775], ["O", 0.1693, 0.8905, 0.7346], ["O", 0.6164, 0.609, 0.6231], ["O", 0.3462, 0.1417, 0.3919], ["O", 0.3507, 0.1604, 0.7696], ["Si", 0.038, 0.4636, 0.6842], ["O", 0.7987, 0.1346, 0.4336], ["N", 0.9326, 0.6157, 0.3189], ["Si", 0.2307, 0.0645, 0.7278], ["N", 0.9292, 0.8667, 0.2847], ["O", 0.2093, 0.4876, 0.7908], ["N", 0.2927, 0.3347, 0.3333], ["Be", 0.5873, 0.0458, 0.7252], ["O", 0.7933, 0.1813, 0.8457], ["Si", 0.4638, 0.5157, 0.6528], ["Be", 0.7315, 0.9861, 0.5671], ["Be", 0.3178, 0.6904, 0.6633], ["Si", 0.1504, 0.3105, 0.3709], ["H", 0.9391, 0.5522, 0.1981], ["H", 0.244, 0.1668, 0.2983], ["H", 0.7164, 0.1183, 0.2264], ["H", 0.0992, 0.6928, 0.2014], ["H", 0.5953, 0.8894, 0.8649], ["H", 0.0753, 0.4267, 0.8987], ["H", 0.5049, 0.1375, 0.8812], ["H", 0.694, 0.3541, 0.9014]]}, "structure_after_r2scan": {"lattice_angstrom": [[11.0, 0.0, 0.0], [-5.5, 9.526, 0.0], [0.0, 0.0, 26.203]], "sites_fractional": [["Mo", 0.2809, 0.7054, 0.0513], ["S", 0.949, 0.3715, 0.9937], ["S", 0.9475, 0.3729, 0.1122], ["Mo", 0.4461, 0.0378, 0.0526], ["S", 0.1135, 0.7051, 0.9916], ["S", 0.1158, 0.707, 0.1102], ["Mo", 0.2807, 0.2054, 0.0521], ["S", 0.9462, 0.8725, 0.9922], ["S", 0.948, 0.8723, 0.1118], ["Mo", 0.4473, 0.5387, 0.052], ["S", 0.1139, 0.2052, 0.9927], ["S", 0.1142, 0.2048, 0.1121], ["Mo", 0.6137, 0.8724, 0.0522], ["S", 0.2802, 0.5375, 0.9923], ["S", 0.2814, 0.54, 0.1117], ["Mo", 0.6135, 0.372, 0.0523], ["S", 0.281, 0.0393, 0.9921], ["S", 0.2792, 0.0379, 0.1117], ["Mo", 0.7805, 0.7064, 0.0524], ["S", 0.4475, 0.3721, 0.9924], ["S", 0.4469, 0.3721, 0.1118], ["Mo", 0.9471, 0.0388, 0.0523], ["S", 0.6139, 0.7059, 0.9925], ["S", 0.6134, 0.7057, 0.1118], ["Mo", 0.7805, 0.2053, 0.0526], ["S", 0.4478, 0.8729, 0.9922], ["S", 0.4462, 0.8709, 0.1118], ["Mo", 0.9476, 0.5392, 0.052], ["S", 0.612, 0.2032, 0.9937], ["S", 0.6132, 0.2051, 0.1122], ["Mo", 0.1137, 0.8724, 0.0512], ["S", 0.7803, 0.5403, 0.9931], ["S", 0.7803, 0.5389, 0.1115], ["Mo", 0.1147, 0.372, 0.0528], ["S", 0.7807, 0.0393, 0.9926], ["S", 0.7802, 0.0383, 0.1121], ["N", 0.9936, 0.3962, 0.6251], ["O", 0.1639, 0.498, 0.4645], ["Si", 0.9397, 0.2229, 0.6202], ["Be", 0.328, 0.7386, 0.3042], ["Si", 0.1808, 0.7474, 0.7466], ["N", 0.4866, 0.4458, 0.4061], ["Be", 0.6459, 0.3116, 0.3854], ["Be", 0.6599, 0.8428, 0.7935], ["Be", 0.0721, 0.3111, 0.8179], ["Be", 0.7676, 0.2582, 0.5518], ["Si", 0.997, 0.7555, 0.5614], ["O", 0.642, 0.1676, 0.7569], ["N", 0.9554, 0.2259, 0.3505], ["Be", 0.5644, 0.2536, 0.4874], ["N", 0.6553, 0.8858, 0.2926], ["O", 0.7162, 0.808, 0.6672], ["O", 0.5175, 0.4055, 0.8135], ["N", 0.9855, 0.6095, 0.2175], ["N", 0.8718, 0.1187, 0.6766], ["Si", 0.0091, 0.1849, 0.7209], ["O", 0.5477, 0.8617, 0.8308], ["Be", 0.5944, 0.4993, 0.353], ["O", 0.2762, 0.6811, 0.8597], ["Si", 0.0063, 0.5764, 0.2793], ["O", 0.5605, 0.2662, 0.6576], ["O", 0.4155, 0.8978, 0.3106], ["O", 0.5559, 0.2258, 0.4288], ["Si", 0.8254, 0.9665, 0.2794], ["Si", 0.3997, 0.8085, 0.4692], ["Be", 0.2321, 0.0262, 0.3516], ["O", 0.6641, 0.6718, 0.4742], ["O", 0.1113, 0.357, 0.7045], ["Si", 0.2364, 0.7039, 0.5647], ["O", 0.3406, 0.7706, 0.6155], ["O", 0.7093, 0.8198, 0.5661], ["N", 0.6055, 0.6726, 0.7672], ["O", 0.6886, 0.9655, 0.5093], ["Si", 0.2513, 0.4693, 0.5087], ["O", 0.2931, 0.8058, 0.5139], ["O", 0.2758, 0.1758, 0.5696], ["O", 0.089, 0.0945, 0.7285], ["O", 0.8064, 0.6473, 0.8081], ["Be", 0.5657, 0.371, 0.6955], ["O", 0.6717, 0.1117, 0.3401], ["O", 0.8841, 0.7268, 0.4137], ["O", 0.8105, 0.9266, 0.8152], ["O", 0.6267, 0.9599, 0.6218], ["Be", 0.8197, 0.7039, 0.4651], ["N", 0.069, 0.658, 0.5785], ["O", 0.3337, 0.8087, 0.7714], ["Si", 0.6563, 0.0661, 0.4741], ["Si", 0.1499, 0.5632, 0.8284], ["O", 0.5013, 0.9686, 0.4502], ["Si", 0.3288, 0.3064, 0.3883], ["Be", 0.0544, 0.9284, 0.3049], ["N", 0.4028, 0.0333, 0.5912], ["O", 0.1522, 0.3122, 0.5303], ["Si", 0.8422, 0.3312, 0.8567], ["O", 0.2558, 0.57, 0.5545], ["Be", 0.3089, 0.5045, 0.3286], ["O", 0.3196, 0.7345, 0.4163], ["O", 0.6428, 0.3948, 0.3394], ["O", 0.6493, 0.6367, 0.3215], ["O", 0.6194, 0.424, 0.4971], ["Si", 0.7282, 0.7329, 0.6117], ["Si", 0.5602, 0.7292, 0.7163], ["O", 0.8229, 0.1605, 0.5747], ["O", 0.8894, 0.4071, 0.7188], ["O", 0.8242, 0.4168, 0.5546], ["O", 0.8175, 0.4112, 0.8094], ["Be", 0.3855, 0.7915, 0.8236], ["O", 0.3148, 0.4052, 0.6123], ["O", 0.1687, 0.6554, 0.2937], ["Si", 0.1748, 0.5879, 0.4143], ["O", 0.4069, 0.6492, 0.3104], ["Be", 0.4586, 0.9339, 0.6216], ["Be", 0.7507, 0.3415, 0.7496], ["Be", 0.8776, 0.0914, 0.8236], ["O", 0.1967, 0.0658, 0.2993], ["O", 0.0668, 0.6371, 0.7949], ["Si", 0.6432, 0.5419, 0.7811], ["Be", 0.6297, 0.788, 0.5076], ["Be", 0.808, 0.7053, 0.3069], ["O", 0.2811, 0.0935, 0.6725], ["O", 0.2893, 0.1999, 0.8602], ["O", 0.3729, 0.1109, 0.4935], ["O", 0.8825, 0.7476, 0.6063], ["O", 0.6794, 0.4516, 0.7378], ["Si", 0.5384, 0.5046, 0.467], ["Si", 0.4211, 0.232, 0.8213], ["N", 0.1661, 0.618, 0.7025], ["N", 0.6148, 0.9051, 0.7276], ["N", 0.0255, 0.4136, 0.8614], ["Be", 0.9629, 0.4909, 0.5856], ["Si", 0.7154, 0.9658, 0.6733], ["O", 0.8064, 0.3511, 0.3833], ["O", 0.1229, 0.9133, 0.5455], ["Be", 0.9232, 0.2591, 0.2903], ["Si", 0.8063, 0.2029, 0.3773], ["N", 0.4052, 0.6159, 0.6856], ["Be", 0.896, 0.5749, 0.8031], ["Si", 0.5783, 0.9891, 0.2967], ["O", 0.3984, 0.4703, 0.4989], ["O", 0.4606, 0.0, 0.6804], ["Si", 0.9906, 0.7118, 0.3763], ["Be", 0.8921, 0.8431, 0.8235], ["Be", 0.6289, 0.1384, 0.815], ["Si", 0.2045, 0.2666, 0.5807], ["O", 0.0547, 0.6279, 0.4077], ["Be", 0.804, 0.4392, 0.3322], ["N", 0.5177, 0.1639, 0.8459], ["O", 0.1076, 0.871, 0.3547], ["Be", 0.4, 0.1276, 0.4357], ["O", 0.5921, 0.0732, 0.2432], ["O", 0.4764, 0.7326, 0.4922], ["Si", 0.4279, 0.1134, 0.6487], ["Si", 0.2933, 0.046, 0.5488], ["O", 0.783, 0.3659, 0.9078], ["O", 0.8773, 0.6661, 0.515], ["O", 0.4509, 0.408, 0.697], ["Be", 0.7714, 0.4996, 0.5236], ["O", 0.6544, 0.1867, 0.5106], ["Si", 0.1233, 0.0852, 0.8542], ["O", 0.8894, 0.125, 0.2585], ["Be", 0.5703, 0.7196, 0.309], ["O", 0.1788, 0.4882, 0.3683], ["O", 0.044, 0.1775, 0.8543], ["Be", 0.238, 0.5081, 0.7301], ["O", 0.1832, 0.2752, 0.4208], ["O", 0.9119, 0.4013, 0.2869], ["N", 0.0486, 0.9204, 0.8433], ["O", 0.0611, 0.1805, 0.6129], ["O", 0.9587, 0.2053, 0.7766], ["O", 0.1499, 0.8754, 0.734], ["O", 0.5912, 0.5781, 0.6196], ["O", 0.3148, 0.1444, 0.3907], ["O", 0.334, 0.146, 0.7693], ["Si", 0.0235, 0.4516, 0.6859], ["O", 0.7799, 0.1315, 0.4329], ["N", 0.9054, 0.6181, 0.3222], ["Si", 0.2124, 0.0496, 0.7281], ["N", 0.9004, 0.8697, 0.2869], ["O", 0.1953, 0.4727, 0.7901], ["N", 0.2654, 0.3382, 0.3319], ["Be", 0.5567, 0.0267, 0.7273], ["O", 0.7748, 0.1638, 0.8442], ["Si", 0.4386, 0.4955, 0.6515], ["Be", 0.7145, 0.9796, 0.5681], ["Be", 0.3065, 0.6788, 0.6634], ["Si", 0.1211, 0.3111, 0.3689], ["H", 0.889, 0.5617, 0.2016], ["H", 0.2175, 0.1625, 0.2947], ["H", 0.6839, 0.117, 0.2279], ["H", 0.0427, 0.7089, 0.2047], ["H", 0.5768, 0.8665, 0.8658], ["H", 0.0578, 0.408, 0.8975], ["H", 0.486, 0.1247, 0.8815], ["H", 0.684, 0.335, 0.9038]]}, "definitions": "The barrier for holes is the channel's valence edge less the insulator's, and that for electrons is the insulator's conduction edge less the channel's. By our own rule, the glass's valence edge passes over one filled level for every 20 anions, which in oxides usually puts it 0.2 to 0.7 eV under the highest, and with nitrogen can put it further. Its conduction edge passes over up to as many empty levels that are spread over fewer than ten atoms.", "run_times": ["r²SCAN and HSE06 on the channel in our DFT code, 2 runs (3 to 12 atoms): 8 to 30 s each on 16 vCPUs (AMD EPYC, Intel Xeon).", "melt, quench and vibrations of the glass with PET-MAD, 6 runs (132 atoms): 3,693 to 4,147 s each on 4 vCPUs (AMD EPYC).", "r²SCAN relaxation of the glass in our DFT code, 6 runs (132 atoms): 195 to 330 s each on 16 vCPUs (AMD EPYC, Intel Xeon).", "levels of the glass in our DFT code, once with HSE06 and twice with dielectric-dependent PBE0, 6 runs (132 atoms): 140 to 276 s each on 16 vCPUs (AMD EPYC, Intel Xeon).", "melt and quench of the film with PET-MAD, 16 runs (158 atoms): 1,900 to 3,773 s each on 4 vCPUs (AMD EPYC, Intel Xeon).", "relaxation of the sheet on the film with PET-MAD and D3, 16 runs (194 atoms): 597 to 996 s each on 4 vCPUs (AMD EPYC).", "r²SCAN+rVV10 relaxation of the stack in our DFT code, 16 runs (194 atoms): 61 to 322 s each on 16 vCPUs (AMD EPYC, Intel Xeon)."]}